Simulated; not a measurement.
{"formula": "Ag5AuSe3", "space_group": "P-1", "property": "Bader charges", "method": {"name": "r²SCAN, with Bader's analysis of the density", "program": "our DFT code", "known_error": "In our tests on over 100 crystals, our DFT code's and VASP's mean charges of an element differed by 0.01 e in the median, and by about 0.3 e at most, in perchlorates, where our DFT code's match a calculation with all the electrons."}, "notes": ["Sites are numbered by element in the order of the structure's list, and are given only where an element's atoms differ by 0.05 e or more.", "A Bader charge is not an oxidation state: in a salt it's usually smaller, and in an alloy it also counts how the atoms share the space.", "Our own script averages the atoms' charges, and gives any maximum of the density on a bond between two like atoms of a non-metal or metalloid to those atoms.", "Electrons between the atoms, as in an electride, count as an atom's unless the density has a maximum there.", "The values leave out spin–orbit coupling.", "The remaining notes are on the crystal's structure and ground state.", "r²SCAN puts Cu's and Ag's filled d levels too high, so such a compound's gap is typically 0.6 to 1.1 eV too narrow, and can close."], "values": {"mean_charges_e": {"Ag": 0.32, "Au": -0.05, "Se": -0.52}, "charges_of_unlike_sites_e": {"Se1": -0.5, "Se2": -0.49, "Se3": -0.6, "Se4": -0.46}, "mean_basin_volumes_Å3": {"Ag": 20.0, "Au": 23.6, "Se": 23.8}}, "structure": {"cell": {"a": 6.141, "b": 7.908, "c": 9.223, "alpha": 108.57, "beta": 94.65, "gamma": 109.69}, "sites": [["Ag", "2i", 0.0466, 0.6114, 0.397], ["Ag", "2i", 0.0673, 0.6538, 0.9392], ["Ag", "2i", 0.2453, 0.9677, 0.2532], ["Ag", "2i", 0.3916, 0.3204, 0.5318], ["Ag", "2i", 0.3894, 0.2966, 0.005], ["Au", "2i", 0.1103, 0.8594, 0.7098], ["Se", "1a", 0, 0, 0], ["Se", "1b", 0, 0, 0.5], ["Se", "2i", 0.3463, 0.6562, 0.1999], ["Se", "2i", 0.3851, 0.6818, 0.712]], "relaxed_in": "r²SCAN", "starting_structure": "a calculated one from the Alexandria database"}, "ground_state": {"method": "r²SCAN", "program": "our DFT code", "energy_above_hull_meV_per_atom": 99, "magnetic_order": "none"}, "run_times": {"this_property": ["Our DFT code, r²SCAN single point with Bader charges (18 atoms, 240 k-points): 58 s on 16 vCPUs (Intel Xeon)."]}}